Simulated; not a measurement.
{"formula": "Ir2FeGa", "space_group": "I4/mmm", "property": "electric field gradients and quadrupole couplings", "method": {"name": "r²SCAN", "program": "dft", "known_error": "These runs use the DFT code's usual PAW data, as the ground state did."}, "notes": ["The gradients are for atoms at rest. Vzz is the tensor's principal value of largest size. A coupling is the size of eQVzz/h, for the isotope's tabulated quadrupole moment Q (Stone, IAEA, INDC(NDS)-0833, 2021).", "Spin–orbit coupling is left out, which can move the gradients at and beside Ir. In our tests it moved some heavy elements' by next to nothing, and Bi's in Bi₂Se₃ by over half.", "The gradients are those of the magnetic state, whose order, uneven filling of the orbitals or slight distortion can give a site a gradient or an asymmetry that the structure's symmetry forbids. Where it makes a site's atoms differ, the largest is given. An NQR line leaves out the hyperfine field of that order, which would split it.", "The remaining notes are on the crystal's structure and ground state.", "r²SCAN can give a metal moments that are too large, or that the real one lacks, and can choose the wrong order."], "caution": "Some of these results are doubtful; see the notes after them.", "structure": {"cell": {"a": 4.204, "c": 6.205}, "sites": [["Ir", "4d", 0, 0.5, 0.25], ["Fe", "2a", 0, 0, 0], ["Ga", "2b", 0, 0, 0.5]], "relaxed_in": "r²SCAN", "starting_structure": "a calculated one from the Open Quantum Materials Database"}, "values": {"sites": {"Ir": {"Vzz_1e21_V_per_m2": 6.71, "asymmetry": 0.0, "Vzz_axis": "along c", "isotope": "191Ir", "quadrupole_coupling_size_MHz": 132, "highest_NQR_line_MHz": 66.2}, "Fe": {"Vzz_1e21_V_per_m2": -1.37, "asymmetry": 0.0}, "Ga": {"Vzz_1e21_V_per_m2": -0.25, "asymmetry": 0.0, "isotope": "69Ga", "quadrupole_coupling_size_MHz": 1.05, "highest_NQR_line_MHz": 0.526}}}, "ground_state": {"method": "r²SCAN", "program": "dft", "energy_above_hull_meV_per_atom": 0, "magnetic_order": "ferromagnetic"}, "notes_on_the_results": {"notes": ["By Löwdin's projections in the DFT code, Ir's d orbitals hold 8.15 electrons, and dxy + dx²−y² − (dxz + dyz)/2 − dz² is −0.01, with z along the axis of Vzz. These counts move charge from anions to cations, so they compare only between sites with like neighbours, and to about 0.03 electron. A positive imbalance makes Vzz more positive, but uneven p orbitals, which aren't counted, often outweigh it.", "The gradient at Ir is less sure than the known error says.", "At Fe and Ga, a coarser mesh of k-points may change the gradient by up to a quarter, or by 0.04 × 10²¹ V/m² where it is small."]}, "run_times": {"this_property": ["r²SCAN single point with electric field gradients (4 atoms, 27×27×27 k-mesh, spin-polarised): 28 s on 16 vCPUs (AMD EPYC).", "r²SCAN single point with electric field gradients on a coarser k-mesh as a check (4 atoms, 20×20×20 k-mesh, spin-polarised): 4.6 min on 4 vCPUs (Intel Xeon).", "r²SCAN single point (4 atoms, 16×16×16 k-mesh, spin-polarised): 1.8 min on 4 vCPUs (Intel Xeon).", "Together these used 33 vCPU-minutes."]}}